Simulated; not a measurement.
{"material": "amorphous SiO₂/largely crystalline HfO₂ with an oxide layer of 50% Al and 50% Na", "family": "dipole layers between amorphous silica and largely crystalline hafnia", "design": {"dopant": "Na", "codopant": "Al", "share": 50}, "added_cations_1e14_per_cm2": {"Al": 3.63, "Na": 3.63}, "method": "Learned potentials made this structure. NEP89 quenched the two films, and PET-MAD relaxed them, and then, with every mass set to 25 u, melted the middle of the stack at 5000 K, held it at 3200 K for 4.5 ps, cooled it to 1400 K in 9 ps and then to 100 K, and relaxed it. r²SCAN at 500 eV (PAW, Γ point, dipole correction) then relaxed it for up to 12 steps, towards 0.12 eV/Å. Atoms tagged 0 stayed where the potentials put them, and those tagged 2 moved as one body. The undoped stacks' and crystalline oxides' values were calculated beforehand in the DFT code, with the same PAW files. A threshold shift is the vacuum step of a blank, which is the same stack with a layer of HfO₂, less this stack's.", "check_against_measurements": "This method missed its check: for six elements, differences between mean shifts were 0.32 V off, where 0.25 was allowed and predicting no change gives 0.44. That supports a large change's direction, and not its size. The other quantities are unchecked. Measured with Al alone, in other stacks: +40 mV for each 10¹⁴/cm² (Suarez-Segovia et al., IEEE Electron Device Letters), and +0.12 V for 0.56 nm of its oxide (Zheng et al., IEEE Transactions on Electron Devices, 2022). No measured shift was compared for Na.", "limits": "There is no silicon channel, gate metal or fixed charge, and the layer was put at the interface by hand. The potentials have no explicit long-range electrostatics. PET-MAD's energies favour large dipoles more than r²SCAN's do, so it probably exaggerates differences between layers. The slab's free faces can set its gap. The melt's height is fixed by an assumed volume for each oxide, which the added thickness mostly repeats.", "note": "This is one small glass. Its step scatters from glass to glass by 0.6 to 1.2 V, depending on the layer, so only the mean of many is a prediction. A state's shares are as the DFT code divides it among the atoms, and another division would give other shares.", "zero_of_the_shifts": "The blank only adds HfO₂ to HfO₂, which should shift nothing, yet its vacuum step lies 0.26 ± 0.05 V from that of the stack with no layer, for an unknown cause. So the zero of these shifts is unsure by about that much, and those from the blank were mostly more negative than the measured ones.", "threshold_shift_of_all_cells_V": {"mean": -0.811, "standard_error": 0.077, "cells": 125, "mean_from_the_stack_with_no_layer": -0.545}, "r2SCAN": {"vacuum_step_hafnia_less_silica_eV": -0.483, "slab_gap_eV": 4.344, "highest_filled_state_shares": {"O": 0.95, "Si": 0.0, "Hf": 0.05, "Na": 0.0, "Al": 0.0}, "lowest_empty_state_shares": {"O": 0.4, "Si": 0.01, "Hf": 0.59, "Na": 0.0, "Al": 0.01}, "threshold_shift_V": -0.544, "largest_force_left_eV_per_angstrom": 0.107, "dopants": {"Al": {"effective_coordination_number": 3.93, "oxygen_bond_angstrom": 1.773, "share_of_its_oxygens_on_Si": 0.69, "share_of_its_oxygens_on_Hf": 0.44}, "Na": {"effective_coordination_number": 4.31, "oxygen_bond_angstrom": 2.399, "share_of_its_oxygens_on_Si": 0.8, "share_of_its_oxygens_on_Hf": 0.27}}, "Si_O_Si_bridges": 39, "oxygens_on_one_Si": 18, "O_O_bonds": 0}, "structure_from_the_learned_potentials": {"cell_angstrom": [10.5, 10.5, 28.0], "elements": "O Si O Si O O O O O O Si O Si O O O O Si O Si O O O Si O O Si O O O O Si Si Si O O Si O Si O O O O O O O Si Si Si O Si O Si Si O Si O O O O Si O Si Si O O O O O O Si O O Hf O O O O O O O Hf O O Hf O O Hf Hf Hf Hf O O O O O Hf O O O O O Hf O Hf Hf Hf O Hf O Hf Hf O O O Hf O Hf Hf O O O O Hf O O O O O O Hf O O Hf O O Hf O O Hf Hf O O O O Na Na Al Al Al O O O O O Na Na O O Al", "tags": "1000110001011011010110111001100111110001110011100010011110000100000001001121121222111222111222112121122121211221121121122122122221122211211222111111111111111111", "positions_angstrom": [[1.067, 3.231, 10.318], [8.499, 0.38, 6.429], [6.005, 5.307, 8.021], [9.253, 5.872, 6.964], [5.72, 2.581, 11.729], [7.102, 3.587, 9.743], [2.183, 1.842, 8.209], [8.112, 10.235, 7.872], [0.698, 2.908, 6.289], [5.296, 7.378, 11.381], [9.8, 2.844, 7.136], [10.333, 6.563, 10.475], [0.997, 1.882, 9.372], [5.594, 0.103, 7.402], [1.916, 0.215, 14.522], [6.812, 9.439, 11.831], [1.512, 9.627, 7.878], [6.508, 8.288, 10.783], [10.091, 1.973, 8.473], [9.251, 7.49, 9.72], [4.564, 4.12, 9.965], [7.318, 10.379, 5.417], [6.684, 1.022, 9.739], [4.594, 3.783, 11.577], [9.253, 6.553, 14.887], [7.854, 5.862, 6.131], [1.434, 7.113, 6.114], [7.544, 0.997, 13.64], [2.589, 8.119, 9.834], [1.994, 0.681, 5.849], [9.397, 4.352, 7.502], [2.526, 1.325, 15.459], [8.884, 1.24, 12.715], [1.746, 4.058, 11.65], [3.823, 2.913, 17.759], [6.249, 8.986, 9.334], [5.011, 2.874, 6.214], [5.503, 6.865, 5.913], [4.252, 7.87, 5.921], [7.859, 7.341, 10.58], [9.438, 10.363, 12.014], [0.9, 0.572, 10.335], [9.069, 6.907, 8.227], [4.816, 9.271, 5.205], [9.767, 9.029, 9.78], [2.109, 5.588, 11.295], [5.036, 6.641, 12.843], [2.5, 8.381, 8.27], [2.096, 2.129, 6.605], [8.59, 2.023, 6.406], [0.082, 9.802, 10.981], [5.71, 4.23, 5.633], [5.738, 3.947, 8.897], [0.095, 6.508, 15.776], [9.317, 3.769, 15.127], [6.964, 2.265, 10.716], [3.133, 3.229, 11.945], [1.685, 7.072, 7.734], [0.053, 6.23, 5.996], [9.991, 10.393, 6.123], [1.025, 9.971, 6.348], [4.985, 5.046, 12.479], [6.66, 10.376, 8.584], [6.28, 5.552, 6.42], [3.852, 8.416, 7.388], [5.303, 1.534, 5.332], [3.381, 3.003, 6.18], [5.571, 2.79, 7.758], [1.128, 8.597, 5.52], [8.389, 2.229, 11.494], [5.718, 0.02, 5.779], [2.946, 6.941, 5.429], [6.358, 6.9, 13.752], [6.579, 9.794, 18.36], [6.654, 9.185, 20.975], [8.461, 5.255, 19.009], [0.058, 7.813, 16.767], [6.652, 3.938, 20.976], [0.769, 3.961, 12.909], [8.405, 3.612, 22.787], [8.404, 8.863, 22.788], [4.902, 5.052, 21.27], [5.184, 7.952, 18.847], [2.74, 0.468, 16.905], [10.126, 1.089, 18.612], [10.153, 9.186, 20.971], [1.411, 1.17, 22.734], [8.403, 10.301, 21.261], [5.888, 1.356, 15.227], [3.227, 1.298, 18.698], [7.426, 7.327, 15.337], [10.156, 1.211, 20.78], [4.905, 1.17, 22.734], [3.15, 3.939, 20.977], [6.869, 8.264, 17.012], [2.932, 5.304, 17.49], [4.904, 10.3, 21.262], [1.541, 7.763, 18.854], [1.401, 3.61, 22.795], [10.075, 1.671, 13.643], [6.551, 3.184, 16.289], [6.653, 6.462, 20.785], [3.153, 7.716, 22.366], [10.464, 10.47, 17.03], [3.153, 2.463, 22.362], [1.445, 3.966, 17.641], [10.154, 2.465, 22.362], [7.072, 5.69, 16.79], [1.508, 9.233, 17.385], [1.399, 8.863, 22.789], [1.403, 5.05, 21.269], [10.134, 6.69, 18.743], [4.834, 0.081, 19.127], [3.156, 1.216, 20.774], [8.35, 0.087, 19.082], [3.434, 6.935, 18.61], [4.899, 3.61, 22.79], [6.878, 6.694, 18.619], [8.403, 4.029, 16.781], [10.156, 3.935, 20.976], [8.396, 1.173, 22.732], [1.057, 5.127, 19.205], [1.409, 6.422, 22.738], [1.402, 10.302, 21.261], [1.493, 10.396, 19.122], [3.158, 6.466, 20.782], [3.152, 9.19, 20.98], [10.153, 6.462, 20.785], [8.405, 6.422, 22.74], [1.491, 2.691, 15.647], [4.961, 4.41, 17.012], [6.652, 1.212, 20.776], [4.904, 8.86, 22.788], [6.654, 7.714, 22.366], [9.549, 2.793, 17.801], [8.127, 8.917, 14.381], [10.154, 7.718, 22.364], [3.052, 7.913, 16.688], [5.125, 5.359, 18.846], [6.651, 2.465, 22.36], [8.405, 5.052, 21.267], [4.904, 6.419, 22.744], [6.343, 0.495, 16.87], [10.334, 5.348, 16.971], [0.911, 8.654, 11.789], [9.414, 4.307, 10.161], [3.351, 9.557, 13.288], [1.503, 7.171, 10.858], [6.917, 9.793, 13.493], [0.23, 3.112, 14.338], [8.496, 7.832, 18.952], [5.435, 10.161, 14.295], [1.477, 6.283, 15.027], [4.479, 5.57, 15.554], [4.012, 1.949, 15.131], [10.153, 10.186, 14.823], [9.332, 7.526, 12.768], [3.74, 7.255, 13.616], [1.421, 2.36, 18.76], [3.19, 6.731, 15.267]]}, "structure_after_r2SCAN": {"cell_angstrom": [10.5, 10.5, 28.0], "elements": "O Si O Si O O O O O O Si O Si O O O O Si O Si O O O Si O O Si O O O O Si Si Si O O Si O Si O O O O O O O Si Si Si O Si O Si Si O Si O O O O Si O Si Si O O O O O O Si O O Hf O O O O O O O Hf O O Hf O O Hf Hf Hf Hf O O O O O Hf O O O O O Hf O Hf Hf Hf O Hf O Hf Hf O O O Hf O Hf Hf O O O O Hf O O O O O O Hf O O Hf O O Hf O O Hf Hf O O O O Na Na Al Al Al O O O O O Na Na O O Al", "tags": "1000110001011011010110111001100111110001110011100010011110000100000001001121121222111222111222112121122121211221121121122122122221122211211222111111111111111111", "positions_angstrom": [[1.114, 3.24, 10.28], [8.499, 0.38, 6.429], [6.005, 5.307, 8.021], [9.253, 5.872, 6.964], [5.76, 2.512, 11.713], [7.108, 3.59, 9.738], [2.183, 1.842, 8.209], [8.112, 10.235, 7.872], [0.698, 2.908, 6.289], [5.428, 7.247, 11.236], [9.8, 2.844, 7.136], [10.415, 6.536, 10.451], [1.008, 1.885, 9.36], [5.594, 0.103, 7.402], [2.251, 0.238, 14.155], [6.754, 9.432, 11.778], [1.512, 9.627, 7.878], [6.579, 8.262, 10.724], [10.091, 1.973, 8.473], [9.352, 7.484, 9.694], [4.557, 4.061, 9.957], [7.318, 10.379, 5.417], [6.704, 1.014, 9.73], [4.64, 3.716, 11.566], [9.546, 6.385, 14.718], [7.854, 5.862, 6.131], [1.434, 7.113, 6.114], [7.722, 0.923, 13.552], [2.632, 8.128, 9.827], [1.994, 0.681, 5.849], [9.397, 4.352, 7.502], [2.834, 1.268, 15.185], [9.014, 1.204, 12.59], [1.812, 4.059, 11.6], [3.951, 2.908, 17.529], [6.288, 8.957, 9.284], [5.011, 2.874, 6.214], [5.503, 6.865, 5.913], [4.252, 7.87, 5.921], [7.986, 7.402, 10.579], [9.429, 10.325, 11.828], [0.965, 0.57, 10.309], [9.069, 6.907, 8.227], [4.816, 9.271, 5.205], [9.927, 8.994, 9.663], [2.206, 5.578, 11.247], [5.255, 6.558, 12.734], [2.5, 8.381, 8.27], [2.096, 2.129, 6.605], [8.59, 2.023, 6.406], [0.159, 9.775, 10.905], [5.71, 4.23, 5.633], [5.738, 3.947, 8.897], [0.428, 6.303, 15.55], [9.504, 3.562, 15.025], [7.004, 2.255, 10.694], [3.171, 3.206, 11.956], [1.685, 7.072, 7.734], [0.053, 6.23, 5.996], [9.991, 10.393, 6.123], [1.025, 9.971, 6.348], [5.133, 4.963, 12.421], [6.66, 10.376, 8.584], [6.28, 5.552, 6.42], [3.852, 8.416, 7.388], [5.303, 1.534, 5.332], [3.381, 3.003, 6.18], [5.571, 2.79, 7.758], [1.128, 8.597, 5.52], [8.451, 2.245, 11.439], [5.718, 0.02, 5.779], [2.946, 6.941, 5.429], [6.66, 6.819, 13.514], [6.903, 9.688, 18.116], [7.028, 8.966, 20.702], [8.817, 5.024, 18.701], [0.432, 7.599, 16.549], [7.026, 3.719, 20.703], [0.788, 3.98, 12.816], [8.779, 3.393, 22.514], [8.778, 8.645, 22.514], [5.276, 4.834, 20.996], [5.538, 7.808, 18.627], [3.056, 0.366, 16.6], [10.417, 0.873, 18.338], [10.527, 8.968, 20.698], [1.785, 0.951, 22.461], [8.777, 10.082, 20.988], [6.176, 1.293, 15.074], [3.498, 1.152, 18.434], [7.716, 7.177, 15.143], [10.53, 0.993, 20.507], [5.279, 0.951, 22.461], [3.524, 3.72, 20.704], [7.235, 8.148, 16.807], [3.306, 5.332, 17.091], [5.278, 10.081, 20.989], [1.888, 7.612, 18.636], [1.775, 3.391, 22.521], [10.296, 1.568, 13.417], [6.785, 3.074, 16.14], [7.027, 6.244, 20.512], [3.527, 7.497, 22.093], [10.82, 10.288, 16.734], [3.526, 2.244, 22.088], [1.966, 3.818, 17.353], [10.528, 2.247, 22.089], [7.323, 5.565, 16.582], [1.858, 9.07, 17.135], [1.773, 8.644, 22.515], [1.777, 4.832, 20.996], [10.553, 6.481, 18.477], [5.135, -0.044, 18.834], [3.53, 0.997, 20.501], [8.716, -0.189, 18.846], [3.793, 6.811, 18.417], [5.273, 3.391, 22.517], [7.242, 6.565, 18.402], [8.653, 3.868, 16.707], [10.53, 3.716, 20.702], [8.77, 0.954, 22.458], [1.538, 4.945, 18.933], [1.783, 6.204, 22.465], [1.776, 10.084, 20.988], [1.902, 10.221, 18.849], [3.532, 6.247, 20.509], [3.526, 8.972, 20.706], [10.527, 6.243, 20.511], [8.779, 6.203, 22.467], [1.761, 2.605, 15.417], [5.276, 4.347, 16.744], [7.025, 0.994, 20.502], [5.278, 8.641, 22.514], [7.028, 7.495, 22.093], [9.484, 2.415, 17.663], [8.404, 8.784, 14.18], [10.528, 7.499, 22.09], [3.417, 7.856, 16.468], [5.426, 5.209, 18.616], [7.025, 2.246, 22.086], [8.779, 4.833, 20.994], [5.277, 6.201, 22.471], [6.759, 0.441, 16.685], [10.74, 5.11, 16.724], [0.94, 8.633, 11.766], [9.448, 4.282, 10.321], [3.753, 9.49, 13.131], [1.58, 7.158, 10.857], [7.126, 9.678, 13.422], [0.409, 2.988, 14.204], [8.918, 7.578, 18.701], [5.685, 10.039, 14.295], [1.808, 6.143, 14.781], [4.9, 5.507, 15.255], [4.308, 1.958, 14.937], [10.556, 10.012, 14.482], [9.476, 7.328, 12.625], [4.003, 7.227, 13.504], [1.652, 2.184, 18.412], [3.505, 6.599, 15.139]]}, "run_times": ["melt and quench of 2 cells with the learned potential PET-MAD, 64 runs (160 atoms): 2,497 to 6,176 s each on 4 vCPUs (AMD EPYC, Intel Xeon).", "r²SCAN relaxation, 125 runs (160 atoms): 102 to 936 s each on 16 vCPUs (AMD EPYC, Intel Xeon).", "HSE06 single point, 4 runs (160 atoms): 386 to 855 s each on 16 vCPUs (AMD EPYC, Intel Xeon)."]}